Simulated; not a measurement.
{"formula": "FrBa2Co2F9", "space_group": "R3m", "property": "effective masses", "method": {"name": "r²SCAN+U without spin–orbit coupling or phonons, as the bare bands' conductivity masses, averaged over each edge's carriers at 300 K", "program": "The DFT code and BoltzTraP2 26.3.1"}, "notes": ["A carrier's mass is the harmonic mean over directions.", "The distance to the next band is the least at one k-point, among the states within 0.1 eV of the edge.", "A density-of-states mass is that of one band with both spins which would hold as many carriers.", "The moments are held in their order, which a real crystal may have lost at 300 K. Another order, even of nearly the same energy, can halve or double a heavy mass.", "Values are capped at 50 mₑ. A heavier mass is only rough, and the interpolation's noise can make it far too light.", "These masses can depend strongly on the U, and with the same U two codes differed by a quarter in one of our tests. Real carriers in such a crystal may hop as small polarons, which are left out.", "Coordinates of k are in the reciprocal axes of the conventional cell.", "The remaining notes are on the crystal's structure and ground state.", "Nearly all the compounds of Fr from which the hull is built are copies of like elements' compounds, so a missing competing phase is likelier than usual.", "In our tests on five chlorides and bromides, the gap in r²SCAN with a U was up to 1.5 eV too narrow. We have tested no fluoride, whose gap may be several eV too narrow.", "r²SCAN+U can choose the wrong magnetic order, or give one to a crystal that really has none."], "caution": "Some of these results are doubtful; see the notes after them.", "structure": {"cell": {"a": 5.967, "c": 21.162}, "sites": [["Fr", "3a", 0, 0, 0], ["Ba", "3a", 0, 0, 0.2155], ["Ba", "3a", 0, 0, 0.4237], ["Co", "3a", 0, 0, 0.6092], ["Co", "3a", 0, 0, 0.8259], ["F", "9b", 0.1572, 0.8428, 0.544], ["F", "9b", 0.1611, 0.8389, 0.3187], ["F", "9b", 0.1686, 0.8314, 0.7813]], "relaxed_in": "r²SCAN+U (U = 2.3 eV on Co)", "starting_structure": "a guess, made by putting other elements into another crystal's structure, with its cell estimated from like compounds, by learned potentials and a fit to DFT's volumes"}, "values": {"electron_mass_mₑ": "over 50", "electron_masses_by_direction_mₑ": {"in the ab plane": "over 50", "along c": "over 50"}, "electron_density_of_states_mass_mₑ": 24, "effective_density_of_conduction_states_at_300_K_per_cm3": 2.9e+21, "conduction_bottom_at": "Γ", "distance_to_the_next_conduction_band_of_its_spin_eV": 0.88, "distance_to_the_conduction_bottom_of_the_other_spin_eV": 0.01, "hole_mass_mₑ": 47, "hole_masses_by_direction_mₑ": {"in the ab plane": 31, "along c": "over 50"}, "hole_density_of_states_mass_mₑ": 31, "effective_density_of_valence_states_at_300_K_per_cm3": 4.3e+21, "valence_top_at": "zone-boundary point k = (0.5, 0, 0.5)", "distance_to_the_next_valence_band_of_its_spin_eV": 0.0, "distance_to_the_valence_top_of_the_other_spin_eV": 0.0}, "ground_state": {"method": "r²SCAN+U", "program": "dft", "energy_above_hull_meV_per_atom": 24, "magnetic_order": "ferrimagnetic", "kind_of_order_is_decided_in_this_method": false}, "notes_on_the_results": {"notes": ["Electrons, whose edge lies at Γ: 110 mₑ in the ab plane and 430 along c, with a harmonic mean of 140. Their density-of-states mass, that of one band with both spins which would hold as many carriers as all their valleys do, is 23.8 mₑ. At the edge's own wavevector, the next band of its spin lies 1.10 eV higher. Among the states within 0.1 eV of the edge, that vertical distance falls to about 0.88 eV. The other spin's edge lies about 0.01 eV higher.", "Holes, whose edge lies at the zone-boundary point k = (0.5, 0, 0.5): 31.4 mₑ in the ab plane and 2300 along c, with a harmonic mean of 46.8. Their density-of-states mass, that of one band with both spins which would hold as many carriers as all their valleys do, is 30.7 mₑ. At the edge's own wavevector, the next band of its spin lies 0.10 eV lower. Among the states within 0.1 eV of the edge, that vertical distance falls to zero. The other spin's edge lies at about the same level.", "HSE06 puts the conduction bottom at zone-boundary point k = (0, 0, 1.5), so the electrons' masses may differ from these.", "The remaining notes are on the crystal's structure and ground state.", "The magnetic order is undecided, since a last start reached a state below the one that is given, and no other orders were tried there. Its opposed Co moments are equal, as in an antiferromagnet, and it counts as ferrimagnetic only because no symmetry relates their sites.", "Relaxed from bonds that are long and short in turn from ion to ion, which the starting structure's symmetry forbids, the crystal reaches a state with opposed spins that lies 14.7 meV per Co below the state that is given, with a gap of about 4.0 eV. That shifts atoms by up to 0.29 Å, and the gain includes any tilts or other moves that come with it. So it would distort, and the values are the undistorted crystal's."], "on_the_method": {"known_error": "We have no test on magnets or on bands as narrow as its electrons' and holes', whose masses depend strongly on the functional and the U, and whose real carriers often hop as small polarons."}}, "run_times": {"this_property": ["r²SCAN+U single point with band energies, 4 runs (14 atoms, 196 k-points, spin-polarised): from 16 s (bands at 32 k-points) to 3.6 min (bands at 320 k-points) on 16 vCPUs, summing to 5.2 min.", "r²SCAN+U single point with band energies (14 atoms, 196 k-points, bands at 1 k-point, spin-polarised): 1.9 min on 4 vCPUs (Intel Xeon).", "BoltzTraP2, band interpolation and Boltzmann transport (14 atoms, 6 bands, 46 irreducible k-points): 4 s on 4 vCPUs (AMD EPYC).", "Together these used 91 vCPU-minutes."]}}